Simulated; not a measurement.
{"material": "amorphous SiO₂/largely crystalline HfO₂ with an oxide layer of 75% Gd and 25% Zr", "family": "dipole layers between amorphous silica and largely crystalline hafnia", "design": {"dopant": "Zr", "codopant": "Gd", "share": 75}, "added_cations_1e14_per_cm2": {"Gd": 5.44, "Zr": 1.81}, "method": "Learned potentials made this structure. NEP89 quenched the two films, and PET-MAD relaxed them, and then, with every mass set to 25 u, melted the middle of the stack at 5000 K, held it at 3200 K for 4.5 ps, cooled it to 1400 K in 9 ps and then to 100 K, and relaxed it. r²SCAN in VASP at 420 eV (PAW, Γ point, dipole correction) then relaxed it for up to 12 steps, towards 0.12 eV/Å. Atoms tagged 0 stayed where the potentials put them, and those tagged 2 moved as one body. A threshold shift is the vacuum step of a blank, which is the same stack with a layer of HfO₂, less this stack's. The learned potential is poor for open 4f shells, so it melted Y in place of Gd, and only the DFT relaxation tells the two apart. There Gd is trivalent, with its 4f electrons held in the core, so their levels are left out of the gap. Our DFT code has no PAW file of Eu, Gd or Yb with 4f in the core, so VASP calculated these cells. The undoped ones are our DFT code's.", "check_against_measurements": "This method missed its check: for six elements, differences between mean shifts were 0.32 V off, where 0.25 was allowed and predicting no change gives 0.44. That supports a large change's direction, and not its size. The other quantities are unchecked. Measured with Gd alone, in other stacks: about −0.35 V from a cap of unknown dose, though +0.11 V without the gate's silicon overlayer (Caraveo-Frescas et al., Applied Physics Letters, 2012). No measured shift was compared for Zr.", "limits": "There is no silicon channel, gate metal or fixed charge, and the layer was put at the interface by hand. The potentials have no explicit long-range electrostatics. PET-MAD's energies favour large dipoles more than r²SCAN's do, so it probably exaggerates differences between layers. The slab's free faces can set its gap. The melt's height is fixed by an assumed volume for each oxide, which the added thickness mostly repeats.", "note": "This is one small glass. Its step scatters from glass to glass by 0.6 to 1.2 V, depending on the layer, so only the mean of many is a prediction. A state's shares are of its weight inside VASP's PAW spheres, and another division would give other shares.", "zero_of_the_shifts": "The blank only adds HfO₂ to HfO₂, which should shift nothing, yet its vacuum step lies 0.26 ± 0.05 V from that of the stack with no layer, for an unknown cause. So the zero of these shifts is unsure by about that much, and those from the blank were mostly more negative than the measured ones. This layer's mean shift is negative from the blank and positive from the stack with no layer, so the calculation doesn't show which way it moves a threshold.", "threshold_shift_of_all_cells_V": {"mean": -0.244, "standard_error": 0.07, "cells": 128, "mean_from_the_stack_with_no_layer": 0.021}, "r2SCAN": {"vacuum_step_hafnia_less_silica_eV": -1.803, "slab_gap_eV": 3.66, "highest_filled_state_shares": {"O": 0.92, "Si": 0.0, "Hf": 0.03, "Gd": 0.03, "Zr": 0.02}, "lowest_empty_state_shares": {"O": 0.14, "Si": 0.0, "Hf": 0.86, "Gd": 0.0, "Zr": 0.0}, "threshold_shift_V": 0.143, "largest_force_left_eV_per_angstrom": 0.677, "dopants": {"Gd": {"effective_coordination_number": 5.38, "oxygen_bond_angstrom": 2.296, "share_of_its_oxygens_on_Si": 0.45, "share_of_its_oxygens_on_Hf": 0.45}, "Zr": {"effective_coordination_number": 4.97, "oxygen_bond_angstrom": 2.082, "share_of_its_oxygens_on_Si": 0.5, "share_of_its_oxygens_on_Hf": 0.3}}, "Si_O_Si_bridges": 40, "oxygens_on_one_Si": 16, "O_O_bonds": 0}, "structure_from_the_learned_potentials": {"cell_angstrom": [10.5, 10.5, 29.0], "elements": "O O O O O O Si O O O O Si O Si O O O O O O Si Si O O O Si O O Si Si O O Si O O O Si Si O O O Si O Si O Si O O O O O Si Si Si O O Si Si O Si O Si O Si O O O Si O O O Si O Hf Hf O O Hf O Hf Hf O O Hf O O Hf O O O O O Hf Hf Hf O O O O O O Hf O Hf O O O Hf O Hf O Hf Hf Hf O O Hf O O O O O O Hf O O O O O O O O Hf O O O Hf Hf O O Hf Hf O O O Gd O O O O O O Zr O Gd O O Gd Gd O Zr Gd O O Gd", "tags": "011100101001001010101011100101000010110010110100011001110010010011011101122211221122222221111111222122221222111221111121211112221121122121222111111111111111111111111", "positions_angstrom": [[5.513, 0.102, 5.392], [10.027, 0.819, 9.932], [3.06, 7.294, 14.604], [6.096, 7.163, 10.221], [1.048, 9.253, 6.155], [4.401, 6.578, 8.28], [4.381, 3.64, 9.537], [0.268, 1.223, 5.35], [4.135, 3.184, 14.059], [9.171, 1.807, 7.337], [7.974, 6.078, 5.222], [5.278, 1.018, 11.123], [6.774, 4.021, 6.201], [9.333, 6.546, 7.964], [8.685, 7.837, 11.934], [2.059, 8.61, 8.469], [6.469, 1.446, 14.803], [5.366, 3.629, 8.282], [9.303, 6.599, 9.58], [2.837, 3.448, 8.842], [5.002, 7.758, 9.223], [8.251, 4.642, 6.001], [4.832, 4.883, 10.502], [1.401, 4.79, 10.388], [5.375, 2.715, 16.747], [6.03, 10.327, 8.406], [4.247, 4.987, 6.238], [6.1, 0.168, 9.971], [10.263, 1.562, 8.489], [2.251, 8.495, 10.097], [8.074, 7.434, 7.409], [4.642, 2.486, 5.983], [9.298, 1.867, 5.716], [9.106, 3.44, 5.279], [9.162, 4.37, 17.312], [2.879, 0.58, 5.89], [9.115, 3.726, 18.787], [1.537, 7.604, 15.143], [4.71, 0.629, 7.865], [7.489, 8.835, 5.295], [4.014, 0.452, 11.922], [4.408, 0.924, 6.275], [1.665, 7.251, 10.993], [0.764, 0.685, 11.036], [7.22, 0.104, 7.352], [5.927, 5.888, 11.231], [5.75, 8.758, 8.168], [9.016, 5.047, 7.39], [2.831, 7.26, 6.334], [1.686, 2.095, 10.803], [1.589, 9.848, 10.65], [1.318, 0.357, 6.271], [1.547, 7.996, 7.061], [1.514, 3.354, 9.747], [6.469, 1.276, 12.215], [1.99, 5.13, 12.887], [7.268, 7.373, 5.976], [4.265, 6.544, 6.658], [10.12, 5.764, 11.959], [5.257, 3.793, 6.67], [1.049, 0.831, 7.808], [8.849, 6.416, 11.149], [5.643, 7.14, 6.016], [7.098, 10.354, 5.74], [4.725, 2.378, 10.462], [3.874, 8.438, 10.179], [0.276, 7.023, 7.344], [6.711, 0.41, 13.567], [7.53, 5.45, 11.294], [0.207, 3.075, 8.871], [8.124, 0.929, 5.078], [1.231, 5.785, 11.635], [2.162, 10.127, 20.216], [0.406, 1.955, 23.491], [0.406, 7.21, 23.489], [5.659, 3.108, 23.913], [7.435, 7.628, 17.96], [5.623, 3.701, 18.482], [9.16, 8.36, 23.914], [9.157, 9.795, 22.385], [0.648, 0.984, 19.632], [9.228, 0.052, 19.864], [2.151, 8.358, 23.915], [7.406, 7.211, 23.494], [7.406, 0.706, 21.904], [3.906, 0.706, 21.902], [2.156, 4.544, 22.392], [5.657, 8.359, 23.922], [9.157, 5.917, 23.863], [5.621, 4.801, 20.315], [5.476, 2.053, 19.656], [3.982, 10.238, 18.14], [5.597, 8.715, 18.307], [2.25, 8.806, 18.41], [7.242, 0.911, 19.782], [3.861, 7.556, 18.23], [7.41, 3.432, 22.098], [3.906, 5.957, 21.907], [0.409, 5.948, 21.91], [2.432, 2.139, 19.408], [0.408, 3.423, 22.1], [3.906, 7.208, 23.494], [5.653, 0.668, 23.859], [2.155, 9.793, 22.384], [0.811, 6.158, 15.283], [0.406, 8.672, 22.091], [2.159, 5.915, 23.864], [5.658, 4.548, 22.388], [5.393, 8.82, 16.354], [3.9, 0.829, 19.837], [8.962, 7.464, 20.002], [5.656, 9.796, 22.39], [9.16, 4.546, 22.391], [7.322, 6.305, 19.794], [5.649, 7.361, 19.945], [9.07, 4.796, 20.066], [5.947, 3.445, 14.948], [5.63, 10.062, 20.259], [2.154, 3.105, 23.92], [8.188, 10.268, 13.582], [3.907, 3.431, 22.103], [9.487, 9.429, 16.419], [0.318, 8.296, 18.687], [3.846, 6.175, 19.808], [7.841, 2.7, 18.971], [9.155, 0.665, 23.858], [3.907, 8.679, 22.105], [0.406, 0.699, 21.906], [2.218, 7.448, 20.074], [1.045, 0.208, 17.874], [7.405, 5.958, 21.91], [0.748, 5.545, 18.308], [8.953, 8.989, 18.234], [9.157, 3.107, 23.917], [5.654, 5.917, 23.862], [1.837, 3.814, 16.358], [7.407, 1.962, 23.487], [0.372, 6.598, 19.88], [7.406, 8.68, 22.103], [2.155, 0.663, 23.856], [3.905, 1.958, 23.488], [1.892, 3.952, 18.35], [2.675, 0.508, 15.066], [7.185, 10.218, 18.227], [3.847, 4.672, 18.324], [3.004, 5.038, 14.78], [5.565, 9.802, 13.9], [7.661, 7.479, 14.701], [5.391, 6.29, 12.674], [10.466, 1.773, 15.456], [0.003, 2.836, 18.976], [0.553, 8.67, 14.31], [9.015, 8.527, 13.757], [2.202, 4.842, 20.317], [5.292, 7.651, 14.335], [6.886, 5.162, 18.166], [0.664, 0.766, 12.624], [2.72, 1.593, 13.103], [7.542, 5.911, 16.209], [5.438, 5.417, 15.464], [0.704, 0.032, 15.765], [4.727, 0.337, 15.853], [1.813, 8.558, 16.463], [7.886, 4.16, 14.956], [10.2, 3.89, 15.474]]}, "structure_after_r2SCAN": {"cell_angstrom": [10.5, 10.5, 29.0], "elements": "O O O O O O Si O O O O Si O Si O O O O O O Si Si O O O Si O O Si Si O O Si O O O Si Si O O O Si O Si O Si O O O O O Si Si Si O O Si Si O Si O Si O Si O O O Si O O O Si O Hf Hf O O Hf O Hf Hf O O Hf O O Hf O O O O O Hf Hf Hf O O O O O O Hf O Hf O O O Hf O Hf O Hf Hf Hf O O Hf O O O O O O Hf O O O O O O O O Hf O O O Hf Hf O O Hf Hf O O O Gd O O O O O O Zr O Gd O O Gd Gd O Zr Gd O O Gd", "tags": "011100101001001010101011100101000010110010110100011001110010010011011101122211221122222221111111222122221222111221111121211112221121122121222111111111111111111111111", "positions_angstrom": [[5.513, 0.102, 5.392], [10.055, 0.866, 9.97], [3.247, 7.619, 14.02], [6.052, 7.203, 10.266], [1.048, 9.253, 6.155], [4.401, 6.578, 8.28], [4.357, 3.682, 9.501], [0.268, 1.223, 5.35], [4.633, 3.514, 13.576], [9.171, 1.807, 7.337], [7.974, 6.078, 5.222], [5.389, 1.15, 11.061], [6.774, 4.021, 6.201], [9.333, 6.546, 7.964], [8.839, 7.948, 11.775], [2.059, 8.61, 8.469], [7.094, 1.906, 14.402], [5.366, 3.629, 8.282], [9.342, 6.564, 9.572], [2.837, 3.448, 8.842], [4.985, 7.773, 9.219], [8.251, 4.642, 6.001], [4.827, 4.9, 10.486], [1.335, 4.882, 10.244], [5.742, 3.077, 16.184], [6.03, 10.327, 8.406], [4.247, 4.987, 6.238], [6.136, 0.201, 9.954], [10.263, 1.562, 8.489], [2.243, 8.535, 10.103], [8.074, 7.434, 7.409], [4.642, 2.486, 5.983], [9.298, 1.867, 5.716], [9.106, 3.44, 5.279], [9.52, 4.836, 16.565], [2.879, 0.58, 5.89], [9.374, 4.297, 18.072], [1.743, 8.057, 14.534], [4.71, 0.629, 7.865], [7.489, 8.835, 5.295], [4.203, 0.585, 11.972], [4.408, 0.924, 6.275], [1.686, 7.272, 11.02], [0.81, 0.755, 11.065], [7.22, 0.104, 7.352], [5.932, 5.884, 11.221], [5.75, 8.758, 8.168], [9.016, 5.047, 7.39], [2.831, 7.26, 6.334], [1.652, 2.185, 10.71], [1.601, 9.897, 10.669], [1.318, 0.357, 6.271], [1.547, 7.996, 7.061], [1.466, 3.427, 9.644], [6.693, 1.757, 11.856], [1.948, 4.928, 12.762], [7.268, 7.373, 5.976], [4.265, 6.544, 6.658], [10.126, 5.741, 11.977], [5.257, 3.793, 6.67], [1.049, 0.831, 7.808], [8.882, 6.465, 11.14], [5.643, 7.14, 6.016], [7.098, 10.354, 5.74], [4.578, 2.414, 10.447], [3.868, 8.478, 10.173], [0.276, 7.023, 7.344], [7.25, 0.904, 13.139], [7.547, 5.51, 11.286], [0.176, 3.106, 8.786], [8.124, 0.929, 5.078], [1.219, 5.785, 11.566], [2.377, 10.736, 19.489], [0.612, 2.581, 22.754], [0.612, 7.836, 22.752], [5.865, 3.734, 23.175], [7.666, 8.222, 17.322], [5.842, 4.331, 17.749], [9.366, 8.985, 23.176], [9.363, 10.42, 21.648], [0.852, 1.547, 18.866], [9.427, 0.612, 19.141], [2.357, 8.983, 23.178], [7.612, 7.837, 22.757], [7.612, 1.331, 21.167], [4.111, 1.331, 21.165], [2.362, 5.17, 21.655], [5.862, 8.985, 23.184], [9.362, 6.543, 23.125], [5.794, 5.401, 19.597], [5.7, 2.671, 18.924], [4.194, 10.822, 17.465], [5.819, 9.294, 17.698], [2.44, 9.397, 17.699], [7.466, 1.505, 19.031], [4.07, 8.154, 17.573], [7.616, 4.058, 21.36], [4.112, 6.582, 21.17], [0.615, 6.574, 21.172], [2.656, 2.696, 18.627], [0.614, 4.048, 21.363], [4.112, 7.833, 22.756], [5.859, 1.293, 23.122], [2.361, 10.418, 21.647], [0.797, 6.756, 14.715], [0.612, 9.298, 21.354], [2.365, 6.541, 23.126], [5.864, 5.174, 21.651], [5.515, 9.326, 15.766], [4.124, 1.453, 19.111], [9.196, 8.073, 19.33], [5.862, 10.422, 21.653], [9.366, 5.172, 21.654], [7.574, 6.922, 19.118], [5.864, 7.938, 19.262], [9.326, 5.393, 19.352], [6.439, 3.854, 14.394], [5.848, 10.664, 19.533], [2.36, 3.73, 23.183], [8.706, 10.766, 12.911], [4.112, 4.056, 21.366], [9.654, 9.811, 15.532], [0.506, 8.84, 17.918], [4.048, 6.771, 19.091], [8.14, 3.239, 18.297], [9.361, 1.291, 23.12], [4.113, 9.305, 21.367], [0.612, 1.324, 21.169], [2.406, 8.051, 19.358], [1.118, 0.724, 17.139], [7.611, 6.584, 21.172], [0.997, 6.133, 17.602], [9.19, 9.592, 17.449], [9.362, 3.733, 23.18], [5.86, 6.543, 23.125], [2.177, 4.368, 15.714], [7.612, 2.587, 22.75], [0.58, 7.192, 19.151], [7.611, 9.305, 21.366], [2.361, 1.288, 23.119], [4.111, 2.583, 22.751], [2.104, 4.52, 17.68], [2.951, 1.105, 14.588], [7.397, 10.803, 17.476], [4.065, 5.268, 17.607], [3.576, 5.41, 14.352], [6.152, 10.267, 13.456], [7.747, 7.992, 14.271], [5.384, 6.215, 12.685], [10.799, 2.381, 14.838], [0.268, 3.432, 18.344], [0.857, 9.085, 13.58], [9.266, 8.961, 13.481], [2.43, 5.433, 19.605], [5.524, 8.23, 13.876], [7.297, 5.65, 17.616], [0.866, 0.958, 12.658], [2.984, 2.232, 12.682], [7.963, 6.335, 15.66], [5.831, 5.63, 15.284], [0.97, 0.592, 14.846], [5.058, 0.96, 15.292], [2.058, 9.108, 15.764], [8.249, 4.677, 14.213], [10.593, 4.53, 14.535]]}, "run_times": ["melt and quench of 2 cells with the learned potential PET-MAD, 64 runs (165 atoms): 2,067 to 12,737 s each on 4 vCPUs (AMD EPYC, Intel Xeon).", "r²SCAN relaxation in VASP, 128 runs (165 atoms): 1,001 to 4,158 s each on 16 vCPUs (AMD EPYC, Intel Xeon).", "HSE06 single point in VASP, 4 runs (165 atoms): 1,374 to 1,859 s each on 16 vCPUs (AMD EPYC, Intel Xeon)."]}